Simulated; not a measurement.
{"formula": "Co2MnTe3", "space_group": "P2_1/m", "property": "band gap", "method": {"name": "HSE06, without phonons or spin–orbit coupling", "program": "dft", "known_error": "In our tests HSE06 left no gap in two magnets that are measured to have one of about 1 eV or more."}, "notes": ["The calculation keeps the crystal's symmetry, so it could miss a gap that needs orbitals or charges to order, or atoms to pair.", "The remaining notes are on the crystal's structure and ground state.", "r²SCAN+rVV10 can give a metal moments that are too large, or that the real one lacks, and can choose the wrong order.", "r²SCAN puts the magnetic metals Cr, Fe and Co too low in energy beside many of their compounds, so this crystal's energy above the hull may be too high."], "caution": "Some of these results are doubtful; see the notes after them.", "values": {"band_gap_eV": 0.0}, "structure": {"cell": {"a": 7.358, "b": 3.834, "c": 10.08, "beta": 106.17}, "sites": [["Co", "2e", 0.0355, 0.25, 0.4291], ["Co", "2e", 0.59, 0.25, 0.0853], ["Mn", "2e", 0.2036, 0.25, 0.7028], ["Te", "2e", 0.575, 0.25, 0.8325], ["Te", "2e", 0.732, 0.25, 0.5062], ["Te", "2e", 0.9495, 0.25, 0.1682]], "relaxed_in": "r²SCAN+rVV10", "starting_structure": "a calculated one from the Alexandria database"}, "ground_state": {"method": "r²SCAN+rVV10", "program": "dft", "energy_above_hull_meV_per_atom": 115, "band_gap_eV": 0.0, "band_gap_with_spin_orbit_eV": 0.0, "magnetic_order": "antiferromagnetic"}, "notes_on_the_results": {"notes": ["HSE06's state is the lower of two that were found with the d or f orbitals filled differently, by 11 meV per atom."]}, "run_times": {"this_property": ["HSE06 single point with band energies, 2 runs (24 atoms, 30 k-points, bands at 12 k-points, spin-polarised): 2.7 to 3.2 min each on 32 vCPUs (AMD EPYC).", "PBEsol+U single point, 2 runs (24 atoms, 6 k-points, spin-polarised): 16 to 19 s each on 4 vCPUs (AMD EPYC).", "PBEsol+U search for the lowest filling of the orbitals (24 atoms, 6 k-points, spin-polarised, light settings): 15 min on 4 vCPUs (AMD EPYC).", "Together these used 4.2 vCPU-hours."]}}